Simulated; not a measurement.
{"formula": "Na4AuTl", "space_group": "Fmmm", "property": "surface energy and work function", "of": {"face": "(0 0 1)", "terminations": ["Na, with 2 Au at 1.05 Å beneath it as cut", "2 Na, with Tl at 1.68 Å beneath it as cut"]}, "method": {"name": "r²SCAN on a slab", "program": "dft", "known_error": "In our r²SCAN tests, work functions were 0.2 eV too low on average and up to 0.7 (37 faces of 16 crystals), and five elements' mean surface energies within 21% of measurement; compounds' are untested."}, "notes": ["The surface stress is rough: in our test on one face of a metal, it went from 0.8 to 1.9 N/m with the mesh and the thickness.", "The cut breaks 22.2 Na–Na (3.56 to 3.64 Å), 14.8 Na–Au (3.06 Å) and 3.7 Na–Tl (3.25 Å) bonds per nm², for the two new faces together.", "The slab's two sides differ, so its energy and stress are their means, and any pair of numbers is in the order of the terminations.", "The slab is bare and stoichiometric. A learned potential (PET-OMat) chose its cut and starting positions, from which r²SCAN relaxed it, with its middle held. A reconstruction may have been missed, and no other thickness was tried.", "The values leave out spin–orbit coupling."], "structure": {"cell": {"a": 5.485, "b": 9.877, "c": 23.288}, "sites": [["Na", "8h", 0, 0.164, 0], ["Na", "8i", 0, 0, 0.2949], ["Na", "16m", 0, 0.1676, 0.138], ["Au", "8f", 0.25, 0.25, 0.25], ["Tl", "8i", 0, 0, 0.4343]], "relaxed_in": "r²SCAN", "starting_structure": "a calculated one from the Materials Project", "slab": {"atoms": 12, "thickness_A": 11.6, "surface_cell": {"a": 5.48, "b": 5.65, "gamma": 119.0}}}, "values": {"mean_surface_energy_J_per_m2": 0.4, "work_function_eV": [2.54, 2.73], "mean_tensile_surface_stress_averaged_over_directions_N_per_m": 0.6, "outer_atoms_move_out_from_slab_middle_A": [{"Na": 0.02}, {"Na": -0.07}]}, "ground_state": {"method": "r²SCAN", "program": "dft", "energy_above_hull_meV_per_atom": 1, "magnetic_order": "none"}, "notes_on_the_results": {"notes": ["Another cut of this face gives 0.42 J/m², as the mean of its two sides.", "Another cut of this face gives 0.48 J/m²."]}, "run_times": {"this_property": ["The learned potential PET-OMat, first guess at the structure, which DFT may not use (12 atoms): 15 s on 4 vCPUs (AMD EPYC).", "The learned potential PET-OMat, screening and relaxations of candidate slabs, 3 runs (at most 112 atoms): from 37 s (1 face) to 7.2 min (13 faces) on 16 vCPUs, summing to 9.3 min.", "r²SCAN relaxation in a fixed cell, 7 runs (cell with vacuum): from 13 s (12 atoms, 49 k-points, 4 steps) to 10 min (72 atoms, 16 k-points, 5 steps) on 16 vCPUs, summing to 14 min.", "r²SCAN single point, 11 runs: from 13 s (12 atoms, 100 k-points, cell with vacuum) to 3.6 min (72 atoms, 25 k-points, cell with vacuum) on 16 vCPUs, summing to 12 min.", "r²SCAN single point (12 atoms, 100 k-points, cell with vacuum): 35 s on 4 vCPUs (AMD EPYC).", "Together these used 9.5 vCPU-hours.", "These runs were for 7 cuts of its faces together."]}}